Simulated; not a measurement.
{"formula": "Ca2LaAl9", "space_group": "R-3m", "property": "plasma frequency and Fermi velocity", "method": {"name": "r²SCAN", "program": "The DFT code and BoltzTraP2 26.3.1", "known_error": "In our tests on 28 metals, its plasma frequencies missed the measured ones by 13% in the median and were mostly too high, most of all in the magnets Fe and FeSn, at 1.7 and 2.6 times the measured."}, "notes": ["BoltzTraP2 interpolated the bands from 663 irreducible k-points. The sums over the Fermi surface are at 300 K, without spin–orbit coupling. The plasma frequency is Drude's, unscreened. All electrons are taken to have one mean free path λ, which isn't calculated. Correlations that make electrons heavier are left out."], "structure": {"cell": {"a": 5.648, "c": 26.685}, "sites": [["Ca", "6c", 0, 0, 0.142], ["La", "3a", 0, 0, 0], ["Al", "3b", 0, 0, 0.5], ["Al", "6c", 0, 0, 0.3354], ["Al", "18h", 0.1643, 0.8357, 0.2513]], "relaxed_in": "r²SCAN", "starting_structure": "a calculated one from the Alexandria database"}, "values": {"plasma_frequency_eV": 3.87, "rms_fermi_velocity_1e5_m_per_s": 5.01, "resistivity_times_mean_free_path_1e-16_ohm_m2": 18.2, "lowest_plasma_frequency_eV": 3.58, "highest_plasma_frequency_eV": 4.01, "resistivity_times_mean_free_path_along_best_axis_1e-16_ohm_m2": 17.2, "resistivity_times_mean_free_path_along_worst_axis_1e-16_ohm_m2": 20.7}, "ground_state": {"method": "r²SCAN", "program": "dft", "energy_above_hull_meV_per_atom": 0, "magnetic_order": "none"}, "notes_on_the_results": {"notes": ["The plasma frequency is 4.01 eV in the ab plane and 3.58 along c, with a root mean square of 3.87. On their own k-mesh, these sums have 0.47 states per eV and atom at the Fermi level.", "The resistivity times λ is 17.2 × 10⁻¹⁶ Ω m² in the ab plane and 20.7 along c, with a harmonic mean of 18.2."]}, "run_times": {"this_property": ["r²SCAN single point with band energies (12 atoms, 196 k-points, bands at 40 k-points): 11 s on 4 vCPUs (AMD EPYC).", "r²SCAN single point with band energies, 6 runs (12 atoms, 196 k-points): from 7 s (bands at 98 k-points) to 14 s (bands at 663 k-points) on 16 vCPUs (AMD EPYC), summing to 62 s.", "BoltzTraP2, band interpolation and Boltzmann transport, 4 runs (12 atoms, 6 bands): from 3 s (40 irreducible k-points) to 7 s (663 irreducible k-points) on 4 vCPUs (AMD EPYC), summing to 20 s.", "Together these used 19 vCPU-minutes."]}}